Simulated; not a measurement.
{"formula": "Na5AcO4", "space_group": "C2/m", "property": "relaxed structure and formation energy", "method": {"name": "r²SCAN", "program": "dft", "known_error": "On oxides and halides in our tests, it missed measured formation enthalpies by 0.07 eV per atom and volumes by 1% on average."}, "notes": ["A learned potential took the relaxation's first steps, and DFT finished it. No distortion of lower symmetry was looked for, except any that an order of spins or orbitals brings, so the crystal may be unstable against one.", "The values with spin–orbit coupling rest on a further run, with no atom moved. All the others leave it out.", "The hull is built from a list of measured and predicted phases of these elements, in the same method. Most of those were relaxed by a learned potential and then loosely by DFT, which in a few left the potential's cell as it was.", "A label such as Na1 counts that element's sites, in the structure's order.", "The formation energy is relative to bcc Na, fcc Ac and O₂ molecules.", "Our list of phases has no other structure of this formula, so none was compared.", "Actinium has no stable isotope, so this crystal is radioactive.", "The gap in r²SCAN is typically 20 to 30% too narrow, by our tests."], "structure": {"cell": {"a": 12.507, "b": 3.743, "c": 6.409, "beta": 102.06}, "sites": [["Na", "2a", 0, 0, 0], ["Na", "4i", 0.2648, 0, 0.3367], ["Na", "4i", 0.3329, 0, 0.9634], ["Ac", "2c", 0, 0, 0.5], ["O", "4i", 0.1467, 0, 0.8297], ["O", "4i", 0.3968, 0, 0.6568]], "relaxed_in": "r²SCAN", "before_relaxation": {"source": "a calculated one from the Alexandria database", "space_group": "C2/m", "cell": {"a": 12.711, "b": 3.794, "c": 6.474, "beta": 101.59}, "sites": [["Na", "2a", 0, 0, 0], ["Na", "4i", 0.2709, 0, 0.3403], ["Na", "4i", 0.333, 0, 0.9599], ["Ac", "2c", 0, 0, 0.5], ["O", "4i", 0.1464, 0, 0.8262], ["O", "4i", 0.4007, 0, 0.6559]]}}, "values": {"formation_energy_eV_per_atom": -1.87, "energy_above_hull_meV_per_atom": 63, "cohesive_energy_eV_per_atom": 3.9, "band_gap_eV": 2.71, "gap_is_direct": true, "least_direct_gap_eV": 2.71, "density_g_per_cm3": 4.6, "volume_Å3_per_atom": 14.67, "magnetic_order": "none", "formation_energy_with_spin_orbit_eV_per_atom": -1.869, "band_gap_with_spin_orbit_eV": 2.65, "least_direct_gap_with_spin_orbit_eV": 2.67, "dimensions_of_bonding": 3, "is_polar": false, "nearest_neighbours_Å": {"Na–O": 2.27, "Ac–O": 2.49}, "neighbours": {"Na1": "6 O (2 at 2.32 and 4 at 2.97 Å, the nearest two 180° apart) and 4 Na at 2.78 Å [NaO₆ octahedron, uneven bonds, angles 78 to 102°]", "Na2": "5 O (1 at 2.35, 2 at 2.52 and 2 at 2.76 Å) and 3 Na (1 at 2.70 and 2 at 2.78 Å) [1 more O at 3.28 Å]", "Na3": "4 O (1 at 2.27, 2 at 2.28 and 1 at 2.31 Å) [NaO₄, with angles of 101, 111 and 119°]", "Ac": "6 O (2 at 2.49 and 4 at 2.59 Å) [AcO₆ octahedron]", "O1": "6 Na at 2.28 to 2.52 Å and 1 Ac at 2.49 Å", "O2": "6 Na (2 at 2.27 to 2.35 and 4 at 2.76 to 2.97 Å) and 2 Ac at 2.59 Å"}, "shortest_distances_of_other_pairs_Å": {"Na–Ac": 3.2, "Ac–Ac": 3.74}, "lowest_mixture_of_other_formulas": [{"formula": "Na2O", "space_group": "Fm-3m", "share_of_atoms": 0.6, "formation_energy_eV_per_atom": -1.356, "structure_is_from": "the Materials Project"}, {"formula": "NaAcO2", "space_group": "I4_1/amd", "share_of_atoms": 0.4, "formation_energy_eV_per_atom": -2.798, "structure_is_by_analogy": true}], "energy_above_that_mixture_meV_per_atom": 63}, "notes_on_the_results": {"notes": ["Through its 6 O, Na1 shares faces with 2 Ac, edges with 8 Na, and corners with 14 Na (Na–O–Na 128 to 140°) and 4 Ac. Through its 5 O, Na2 shares edges with 8 Na and 3 Ac, and corners with 9 Na (Na–O–Na 116 to 148°) and 2 Ac. Through its 4 O, Na3 shares edges with 7 Na, and corners with 6 Na (Na–O–Na 111 to 148°) and 5 Ac. Through its 6 O, Ac shares faces with 2 Na, edges with 6 Na and 2 Ac, and corners with 18 Na.", "No moments survive from a start with parallel spins.", "The band gap is direct, at Γ. The valence bands are as high at a point near k = (0.33, 0.13, −0.17), to within 0.01 eV. Here k is in the reciprocal axes of the conventional cell."]}, "run_times": {"relaxation_and_ground_state": ["The learned potential PET-MAD, first guess at the structure, which DFT may not use (10 atoms): 12 s on 4 vCPUs (AMD EPYC).", "r²SCAN single point, 3 runs (10 atoms): from 15 s (48 k-points) to 43 s (72 k-points, spin-polarised) on 4 vCPUs (Intel Xeon), summing to 85 s.", "r²SCAN relaxation (10 atoms, 72 k-points, 8 steps): 80 s on 4 vCPUs (Intel Xeon).", "r²SCAN single point with band energies, 2 runs (10 atoms, 72 k-points): 17 s (bands at 28 k-points) and 40 s (bands at 130 k-points) on 4 vCPUs (Intel Xeon).", "r²SCAN+SOC single point with band energies (10 atoms, 48 k-points, bands at 13 k-points): 22 s on 16 vCPUs (Intel Xeon).", "Together these used 21 vCPU-minutes."]}}